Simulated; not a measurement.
{"formula": "Sc11Nb3O24", "space_group": "P1", "property": "point defect", "of": {"defect": "Er on Sc's site", "site": ["Sc", "1a", 0.0427, 0.3941, 0.5692]}, "method": {"name": "r²SCAN supercell at one k-point, searched from several starting structures in PBEsol, corrected for its size, and set against HSE06's band edges, with the 4f electrons of Er held in the core, as many as Er³⁺ has", "program": "VASP 6.6.1, with our DFT code for the band edges and the permittivity, and pydefect 0.10.1 for the correction", "known_error": "This sort of defect wasn't checked systematically, but donors' levels deeper than 0.1 eV were 0.4 eV from measured ones on average, and anion vacancies' 0.6 eV; any level at which the 4f shell of Er gains or loses an electron is missing, and so is any charge that needs one; formation energies were 0.5 eV off for Schottky and Frenkel pairs, nearly all in halides, and a like calculation of neutral oxygen vacancies was 0.8 eV off."}, "notes": ["Charges from +2 to −2 were calculated, in a supercell of 228 atoms whose images lie 9.3 Å apart. There, at one mean-value k-point, away from Γ, VASP relaxed 18 defect structures with PBEsol, and then, with r²SCAN, the best at each charge that the defect held. A relaxation stops, often at its first step in the second functional, once it is predicted to gain under 4 meV more in the first or 8 meV in the second, and that gain is counted. One that runs out of steps may have up to 50 meV left. The size correction (after Kumagai and Oba) uses a static permittivity of 24 to 32 by axis. Of three sites it is on the one that is lowest at a charge of 0, by 0.00 and 0.04 eV in PBEsol. Its other charges were started only there, and on another site its levels may differ. Of the 22 sites that Sc has, only three were calculated.", "The 4f electrons of Er are held in the core, so any band edge, level or trapping that they would bring is left out.", "O₂ is taken as no richer than at 1000 K and 1 bar, and all else is at 0 K.", "An electron that might trap itself beside it wasn't sought. This Er has no valence electron left to give once the defect's charge is 0, so at +2 the further holes are on the host's atoms. Only the nearest neighbours are listed, so longer bonds may be left out. In such a compound of Nb, HSE06's gap may be too wide as well as too narrow, and the levels' depths err with it. The edges' error also passes into the formation energies of charged states, and of those with a shallow or localised carrier.", "The remaining notes are on the crystal's structure and ground state.", "In a wide-gap oxide of Ti, V, Nb, Ta, Mo or W, the gap in r²SCAN is typically 0 to 15% below the measured edge of absorption, by our tests."], "caution": "Some of these results are doubtful; see the notes after them.", "values": {"host_band_gap_eV": 4.52, "stable_charges": [0], "further_charges_may_be_stable": true, "transition_levels": [], "formation_energy_with_fermi_level_at_valence_band_top_eV": {"0": 0.56}, "formation_energy_with_fermi_level_in_mid_gap_eV": 0.56, "growth_for_these_energies": {"favours_the_defect": "most", "chemical_potentials_from_elements_at_0_K_eV": {"Er": -4.6, "Sc": -3.78}, "in_equilibrium_with": ["the phases into which the crystal would decompose, in its place", "solid ScNbO₄ from the Materials Project", "solid ErNbO₄ from the Materials Project"]}}, "structure": {"cell": {"a": 6.071, "b": 6.115, "c": 23.563, "alpha": 92.93, "beta": 92.93, "gamma": 99.26}, "sites": [["Sc", "1a", 0, 0, 0], ["Sc", "1a", 0.0055, 0.8263, 0.1546], ["Sc", "1a", 0.0232, 0.6618, 0.3032], ["Sc", "1a", 0.0427, 0.3941, 0.5692], ["Sc", "1a", 0.0479, 0.1536, 0.8674], ["Sc", "1a", 0.2276, 0.7498, 0.687], ["Sc", "1a", 0.234, 0.5146, 0.9823], ["Sc", "1a", 0.2733, 0.8998, 0.5533], ["Sc", "1a", 0.2733, 0.4138, 0.1175], ["Sc", "1a", 0.3013, 0.6387, 0.8267], ["Sc", "1a", 0.477, 0.0064, 0.9364], ["Sc", "1a", 0.4869, 0.7766, 0.2312], ["Sc", "1a", 0.5118, 0.5088, 0.4986], ["Sc", "1a", 0.5145, 0.1569, 0.8043], ["Sc", "1a", 0.5517, 0.6571, 0.3664], ["Sc", "1a", 0.7315, 0.2608, 0.1857], ["Sc", "1a", 0.7381, 0.0229, 0.4815], ["Sc", "1a", 0.7719, 0.4114, 0.0548], ["Sc", "1a", 0.8048, 0.1451, 0.326], ["Sc", "1a", 0.8108, 0.91, 0.6149], ["Sc", "1a", 0.9805, 0.5099, 0.4354], ["Sc", "1a", 0.9827, 0.2716, 0.7312], ["Nb", "1a", 0.2561, 0.2452, 0.2491], ["Nb", "1a", 0.2724, 0.0849, 0.404], ["Nb", "1a", 0.5113, 0.3189, 0.6517], ["Nb", "1a", 0.5437, 0.8928, 0.0755], ["Nb", "1a", 0.7535, 0.7491, 0.7492], ["Nb", "1a", 0.7675, 0.5817, 0.9041], ["O", "1a", 0.0245, 0.6197, 0.7584], ["O", "1a", 0.0499, 0.5076, 0.8791], ["O", "1a", 0.0536, 0.7042, 0.608], ["O", "1a", 0.0845, 0.3039, 0.0453], ["O", "1a", 0.1282, 0.1694, 0.172], ["O", "1a", 0.1532, 0.1177, 0.3217], ["O", "1a", 0.1628, 0.7614, 0.3865], ["O", "1a", 0.1593, 0.8335, 0.2342], ["O", "1a", 0.1938, 0.6028, 0.5061], ["O", "1a", 0.2252, 0.2024, 0.946], ["O", "1a", 0.2327, 0.407, 0.6796], ["O", "1a", 0.2357, 0.3003, 0.7982], ["O", "1a", 0.2945, 0.865, 0.0103], ["O", "1a", 0.2966, 0.9541, 0.8564], ["O", "1a", 0.3054, 0.7625, 0.1238], ["O", "1a", 0.3386, 0.536, 0.2941], ["O", "1a", 0.3734, 0.4078, 0.4135], ["O", "1a", 0.388, 0.0683, 0.4811], ["O", "1a", 0.4028, 0.0089, 0.6422], ["O", "1a", 0.4027, 0.3687, 0.5769], ["O", "1a", 0.4438, 0.8414, 0.7572], ["O", "1a", 0.4663, 0.6496, 0.9218], ["O", "1a", 0.4731, 0.4564, 0.1962], ["O", "1a", 0.4883, 0.555, 0.0481], ["O", "1a", 0.5304, 0.1952, 0.1043], ["O", "1a", 0.5327, 0.1291, 0.2585], ["O", "1a", 0.5559, 0.0115, 0.3788], ["O", "1a", 0.5919, 0.8156, 0.5481], ["O", "1a", 0.6299, 0.6677, 0.6707], ["O", "1a", 0.6456, 0.3273, 0.7331], ["O", "1a", 0.6525, 0.6142, 0.822], ["O", "1a", 0.6539, 0.2591, 0.8876], ["O", "1a", 0.6823, 0.0989, 0.0081], ["O", "1a", 0.6976, 0.9175, 0.1693], ["O", "1a", 0.7291, 0.71, 0.446], ["O", "1a", 0.7413, 0.8057, 0.296], ["O", "1a", 0.791, 0.3635, 0.505], ["O", "1a", 0.8019, 0.4606, 0.3561], ["O", "1a", 0.8102, 0.2613, 0.632], ["O", "1a", 0.8316, 0.0376, 0.7946], ["O", "1a", 0.852, 0.8461, 0.0719], ["O", "1a", 0.8632, 0.9067, 0.9145], ["O", "1a", 0.8897, 0.568, 0.9808], ["O", "1a", 0.9134, 0.488, 0.1365], ["O", "1a", 0.9455, 0.3479, 0.2563], ["O", "1a", 0.9725, 0.1528, 0.421], ["O", "1a", 0.9734, 0.9499, 0.6994], ["O", "1a", 0.998, 0.0534, 0.5482]], "relaxed_in": "r²SCAN", "starting_structure": "a calculated one from the Materials Project"}, "ground_state": {"method": "r²SCAN", "program": "our DFT code", "energy_above_hull_meV_per_atom": 12, "magnetic_order": "none"}, "notes_on_the_results": {"notes": ["Aligned by the mean electrostatic potential, HSE06's valence-band top lies 0.66 eV below r²SCAN's, and its conduction-band bottom 0.42 eV above r²SCAN's, whose gap is 3.45 eV with the supercell's settings. Unless it is said below, a deep level stays put while those edges move, so its depth changes by that edge's shift.", "The charges' crossing (+2/0) lies 0.36 eV above the valence-band top.", "At a charge of 0, it has 7 O at 2.14 to 2.54 Å, where Sc had 6 O at 2.05 to 2.21 Å. At a charge of +2, it has 7 O at 2.12 to 2.44 Å, where Sc had 6 O at 2.05 to 2.21 Å, and lies 0.3 Å off the site, and one O atom has moved 0.8 Å off its site, and two O have formed a bond of 1.54 Å. At a charge of +1 the defect has the localised hole. It is shared by two O, which close from 2.66 to 2.37 Å and hold 40% and 35% of its orbital.", "These energies put the crystal 12 meV per atom above its competing phases of other formulas, which is within the functional's error, so it is taken as level with them, which narrows the chemical potentials' range or fixes them.", "The following capture's numbers are only for information, and aren't settled, since the energy of one of its two charges isn't. At a charge of +1 the defect can capture an electron from the conduction-band bottom, which frees 3.85 eV. The atoms then move, by 3.0 amu^½ Å in mass-weighted distance, and give 1.30 eV to phonons, so the emission peaks at 2.55 eV. Of that relaxation, 0.15 eV is the correction for the cell's size, mostly for the ions' polarisation beyond it. The motion and its forces are only those within the cell. By the forces that set off that motion, the phonons' mean energy is 62 meV, and so the Huang–Rhys factor is 21. That makes the band 0.67 eV wide at half its height in the cold, and 0.73 eV at 300 K. The two states' parabolas cross 1.3 eV up, which is the classical barrier to capture without light. Any error in HSE06's gap passes into these energies.", "A hole traps itself beside it by 0.67 eV, and in the perfect crystal by 0.74 eV, so the defect hardly binds it, and the energy and levels at a charge of +1 aren't counted. Whether a charge more positive than 0 is stable isn't known, since that turns on an energy that this method can't give.", "These numbers aren't settled, and are only for information. With the Fermi level at the valence-band top, the formation energy came out at −0.16 eV at a charge of +2 and −0.11 eV at +1. A localised carrier's energy is from an orbital of the distorted cell without it, and moves with its band edge from r²SCAN to HSE06. Counted from the valence-band top, the runs put the level (+2/+1) at 0.05 eV and the level (+1/0) at 0.67 eV.", "Another form of this crystal is 4 meV per atom lower, so this one may be unstable to a distortion that this supercell can't hold."]}, "run_times": {"this_property": ["Our DFT code, r²SCAN single point (76 atoms, 16 k-points): 23 s on 16 vCPUs (AMD EPYC).", "Our DFT code, HSE06 single point with band energies (76 atoms, 9 k-points, bands at 4 k-points): 12 min on 32 vCPUs (AMD EPYC).", "Our DFT code, r²SCAN single point with band energies (76 atoms, 30 k-points, bands at 4 k-points): 50 s on 16 vCPUs (AMD EPYC).", "Our DFT code, r²SCAN DFPT Γ-point phonons, permittivity and Born charges with their ground state (76 atoms, 16 k-points, further k-points of its own for the field's response): 90 min on 16 vCPUs (AMD EPYC).", "pydefect, finite-size charge corrections, 22 runs: 3 to 8 s each on 4 vCPUs, summing to 1.8 min.", "Its runs, timed or not, include those on the perfect crystal, and any on an element, but not those behind its hull of competing phases."]}}